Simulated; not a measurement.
{"formula": "YS", "space_group": "Fm-3m", "property": "the elastic constants, and the bulk, shear and Young's moduli", "method": {"name": "small strains, starting from the crystal as relaxed in vdW-DF2", "program": "VASP 6.6.1", "run_in": "vdW-DF2", "as_run": ["VASP strained the relaxed crystal, in vdW-DF2."], "in_general": "The cell is strained slightly along each independent direction, its atoms are relaxed, and the elastic constants are read from the stresses, in the ground state's own method and magnetic order. The moduli are Hill's means for a dense polycrystal at 0 K. They say how a perfect crystal gives at first, and nothing of when it yields or breaks. Our DFT code, VASP or ABINIT gives the forces and stresses, and our own scripts fit the constants to them. Outside our DFT code they also relax the atoms, and they correct VASP's stress for its cutoff."}, "notes": ["VASP strained the relaxed crystal, in vdW-DF2."], "caution": "Some of these results are doubtful; see the notes after them.", "values": {"bulk_modulus_in_GPa": 83, "shear_modulus_in_GPa": 37, "Young's_modulus_in_GPa": 96}, "structure": {"cell": {"a": 5.659}, "sites": [["Y", "4a", 0, 0, 0], ["S", "4b", 0.5, 0.5, 0.5]], "relaxed_in": "vdW-DF2", "starting_structure": "a measured one from the Crystallography Open Database"}, "notes_on_the_results": {"notes": ["Elastic constants in GPa (atoms relaxed under strains of about 2%): C₁₁ = 194, C₁₂ = 26.7, C₄₄ = 19.6.", "A polycrystal, by Hill's mean: bulk modulus 82.6 GPa, shear modulus 36.7 GPa, Young's modulus 96.0 GPa, Poisson's ratio 0.31. The crystal is so anisotropic that the mean is only a rough guide, since Reuss's and Voigt's bounds put the shear modulus between 28.2 and 45.3 GPa."]}, "run_times": {"this_calculation": ["The learned potential PET-OMat, finite-difference Hessian to precondition DFT's relaxation, 2 runs (2 atoms): 1 s each on 4 vCPUs (AMD EPYC).", "VASP, vdW-DF2 relaxation in a fixed cell for the elastic constants, 2 runs (2 atoms, 20×20×20 k-mesh, 1 step): 1.8 min each on 16 vCPUs (AMD EPYC).", "Together these used 57 vCPU-minutes."]}}